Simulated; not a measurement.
{"formula": "PdPt8In2", "space_group": "Immm", "property": "plasma frequency and Fermi velocity", "method": {"name": "r²SCAN", "program": "The DFT code and BoltzTraP2 26.3.1", "known_error": "In our tests on 28 metals, its plasma frequencies missed the measured ones by 13% in the median and were mostly too high, most of all in the magnets Fe and FeSn, at 1.7 and 2.6 times the measured."}, "notes": ["BoltzTraP2 interpolated the bands from 9837 irreducible k-points. The sums over the Fermi surface are at 300 K, without spin–orbit coupling. The plasma frequency is Drude's, unscreened. All electrons are taken to have one mean free path λ, which isn't calculated. Correlations that make electrons heavier are left out."], "values": {"plasma_frequency_eV": 4.11, "rms_fermi_velocity_1e5_m_per_s": 3.62, "resistivity_times_mean_free_path_1e-16_ohm_m2": 12.2, "lowest_plasma_frequency_eV": 3.39, "highest_plasma_frequency_eV": 4.7, "resistivity_times_mean_free_path_along_best_axis_1e-16_ohm_m2": 9.72, "resistivity_times_mean_free_path_along_worst_axis_1e-16_ohm_m2": 16.9}, "structure": {"cell": {"a": 3.95, "b": 8.149, "c": 11.44}, "sites": [["Pd", "2a", 0, 0, 0], ["Pt", "4h", 0, 0.2594, 0.5], ["Pt", "4j", 0.5, 0, 0.1747], ["Pt", "8l", 0, 0.2483, 0.1637], ["In", "4i", 0, 0, 0.3514]], "relaxed_in": "r²SCAN", "starting_structure": "a calculated one from the Alexandria database"}, "ground_state": {"method": "r²SCAN", "program": "dft", "energy_above_hull_meV_per_atom": 59, "magnetic_order": "none"}, "notes_on_the_results": {"notes": ["The plasma frequency is 4.70 eV along c, 4.13 along a and 3.39 along b, with a root mean square of 4.11. On their own k-mesh, these sums have 0.82 states per eV and atom at the Fermi level.", "The resistivity times λ is 9.72 × 10⁻¹⁶ Ω m² along c, 12.1 along a and 16.9 along b, with a harmonic mean of 12.2."]}, "run_times": {"this_property": ["r²SCAN single point with band energies, 24 runs (11 atoms, 288 k-points): from 8 s (bands at 76 k-points) to 68 s (bands at 485 k-points) on 16 vCPUs, summing to 14 min.", "BoltzTraP2, band interpolation and Boltzmann transport, 4 runs (11 atoms, 8 bands): from 4 s (76 irreducible k-points) to 14 s (1,272 irreducible k-points) on 4 vCPUs (AMD EPYC), summing to 29 s.", "BoltzTraP2, band interpolation and Boltzmann transport, 2 runs (11 atoms, 8 bands): 34 s (3,449 irreducible k-points) and 4.4 min (9,837 irreducible k-points) on 32 vCPUs (AMD EPYC).", "Together these used 6.5 vCPU-hours."]}}